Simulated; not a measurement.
{"material": "Au₇In₃", "family": "compounds of solder joints and wire bonds", "design": {"compound": "Au7In3", "pad": "Au", "solder": "In"}, "formula": "Au7In3", "started_from": "a measured structure of the plain compound (Journal of the Less Common Metals, 1975; Crystallography Open Database 1510587)", "space_group_of_that_start": "P-3", "method": "r²SCAN, at 0 K, with the cell and atoms relaxed and without spin–orbit coupling", "check_against_measurements": {"summary": "For plain compounds the change of volume passed its check against diffraction, where differences between two missed by 1.6 percentage points (root mean square, 106 crystals), or 2.1 for those of Fe and Co (19). Differences in the heat missed calorimetry's by 11 kJ for each mole of atoms on 44 crystals, and by 9 on 8 of Fe and Co. Young's modulus was compared with measurements on 15, one of them calculated in another structure, while Fe₃Al, tried later, gave no value. The energy above rivals is unchecked.", "properties": {"change of volume": {"bar": "met", "least_change_taken_as_resolved": "2.2 percentage points"}, "heat of reaction": {"bar": "missed, with an error in a change of 11 kJ for each mole of atoms, against a bar of 8 and 27 for predicting no change", "least_change_taken_as_resolved": "11.1 kJ/mol of atoms"}, "Young's modulus": {"bar": "missed, with an error in a ratio of a factor of 1.33, against a bar of 1.22 and 1.58 for predicting no change", "least_change_taken_as_resolved": "34%"}}}, "warnings": "The compound is in the lowest of the ordered structures that were tried, which isn't always the one that is known, and it may form only when hot or under pressure. Most measured compounds of Cu, Ni, Fe and Co give out more heat than is calculated, so a positive heat needn't mean that one doesn't form. The rivals are the elements and a list of binary compounds, calculated in the same way, with no solid solutions or ternary compounds. Phonons aren't tested.", "volume_change_on_forming_from_the_solid_elements_percent": -4.8, "heat_of_formation_kJ_per_mole_of_atoms": -16.38, "energy_above_its_rivals_kJ_per_mole_of_atoms": -0.34, "rivals_lowest_mixture_by_shares_of_the_atoms": {"Au10In3": 0.591, "Au3In2": 0.409}, "largest_move_of_an_atom_on_relaxing_angstrom": 0.37, "largest_strain_of_the_cells_shape_percent": 1.1, "passes_the_test_of_stability": true, "test_of_stability": "On relaxing, no atom moves by over 0.6 Å and the cell's shape strains by at most 12%. The crystal also lies at most 5 kJ for each mole of atoms above its rivals, or, if the compound without additives already lies above its own rivals, at most 5 kJ more than that.", "volume_cubic_angstrom_per_atom": 19.19, "density_g_per_cm3": 14.911, "structure_before_relaxing": {"cell_angstrom": [[12.215, 0.0, 0.0], [-6.1075, 10.5785, 0.0], [0.0, 0.0, 8.509]], "symbols": ["Au", "Au", "Au", "Au", "Au", "Au", "Au", "Au", "Au", "Au", "Au", "Au", "Au", "Au", "Au", "Au", "Au", "Au", "Au", "Au", "Au", "Au", "Au", "Au", "Au", "Au", "Au", "Au", "Au", "Au", "Au", "Au", "Au", "Au", "Au", "Au", "Au", "Au", "Au", "Au", "Au", "Au", "In", "In", "In", "In", "In", "In", "In", "In", "In", "In", "In", "In", "In", "In", "In", "In", "In", "In"], "fractional_positions": [[0.0, 0.0, 0.0], [0.0, 0.0, 0.5], [0.33333, 0.66667, 0.175], [0.66667, 0.33333, 0.825], [0.33333, 0.66667, 0.688], [0.66667, 0.33333, 0.312], [0.013, 0.233, 0.425], [0.987, 0.767, 0.575], [0.767, 0.78, 0.425], [0.233, 0.22, 0.575], [0.22, 0.987, 0.425], [0.78, 0.013, 0.575], [0.037, 0.244, 0.083], [0.963, 0.756, 0.917], [0.756, 0.793, 0.083], [0.244, 0.207, 0.917], [0.207, 0.963, 0.083], [0.793, 0.037, 0.917], [0.087, 0.445, 0.629], [0.913, 0.555, 0.371], [0.555, 0.642, 0.629], [0.445, 0.358, 0.371], [0.358, 0.913, 0.629], [0.642, 0.087, 0.371], [0.108, 0.471, 0.294], [0.892, 0.529, 0.706], [0.529, 0.637, 0.294], [0.471, 0.363, 0.706], [0.363, 0.892, 0.294], [0.637, 0.108, 0.706], [0.108, 0.686, 0.126], [0.892, 0.314, 0.874], [0.314, 0.422, 0.126], [0.686, 0.578, 0.874], [0.578, 0.892, 0.126], [0.422, 0.108, 0.874], [0.139, 0.704, 0.794], [0.861, 0.296, 0.206], [0.296, 0.435, 0.794], [0.704, 0.565, 0.206], [0.565, 0.861, 0.794], [0.435, 0.139, 0.206], [0.022, 0.186, 0.754], [0.978, 0.814, 0.246], [0.814, 0.836, 0.754], [0.186, 0.164, 0.246], [0.164, 0.978, 0.754], [0.836, 0.022, 0.246], [0.14, 0.498, 0.956], [0.86, 0.502, 0.044], [0.502, 0.642, 0.956], [0.498, 0.358, 0.044], [0.358, 0.86, 0.956], [0.642, 0.14, 0.044], [0.167, 0.694, 0.457], [0.833, 0.306, 0.543], [0.306, 0.473, 0.457], [0.694, 0.527, 0.543], [0.527, 0.833, 0.457], [0.473, 0.167, 0.543]]}, "structure_after_relaxing": {"cell_angstrom": [[12.4758, 0.0, 0.0], [-6.2379, 10.8044, -0.0], [0.0, 0.0, 8.542]], "symbols": ["Au", "Au", "Au", "Au", "Au", "Au", "Au", "Au", "Au", "Au", "Au", "Au", "Au", "Au", "Au", "Au", "Au", "Au", "Au", "Au", "Au", "Au", "Au", "Au", "Au", "Au", "Au", "Au", "Au", "Au", "Au", "Au", "Au", "Au", "Au", "Au", "Au", "Au", "Au", "Au", "Au", "Au", "In", "In", "In", "In", "In", "In", "In", "In", "In", "In", "In", "In", "In", "In", "In", "In", "In", "In"], "fractional_positions": [[0.0, 0.0, 0.0], [0.0, 0.0, 0.5], [0.33333, 0.66667, 0.17083], [0.66667, 0.33333, 0.82917], [0.33333, 0.66667, 0.67067], [0.66667, 0.33333, 0.32933], [-0.00764, 0.21855, 0.41979], [1.00764, 0.78145, 0.58021], [0.78145, 0.77381, 0.41979], [0.21855, 0.22619, 0.58021], [0.22619, 1.00764, 0.41979], [0.77381, -0.00764, 0.58021], [0.00757, 0.22617, 0.08017], [0.99243, 0.77383, 0.91983], [0.77383, 0.7814, 0.08017], [0.22617, 0.2186, 0.91983], [0.2186, 0.99243, 0.08017], [0.7814, 0.00757, 0.91983], [0.10175, 0.43347, 0.63269], [0.89825, 0.56653, 0.36731], [0.56653, 0.66829, 0.63269], [0.43347, 0.33171, 0.36731], [0.33171, 0.89825, 0.63269], [0.66829, 0.10175, 0.36731], [0.12703, 0.45653, 0.29591], [0.87297, 0.54347, 0.70409], [0.54347, 0.6705, 0.29591], [0.45653, 0.3295, 0.70409], [0.3295, 0.87297, 0.29591], [0.6705, 0.12703, 0.70409], [0.10177, 0.66827, 0.13267], [0.89823, 0.33173, 0.86733], [0.33173, 0.4335, 0.13267], [0.66827, 0.5665, 0.86733], [0.5665, 0.89823, 0.13267], [0.4335, 0.10177, 0.86733], [0.12707, 0.6705, 0.7959], [0.87293, 0.3295, 0.2041], [0.3295, 0.45657, 0.7959], [0.6705, 0.54343, 0.2041], [0.54343, 0.87293, 0.7959], [0.45657, 0.12707, 0.2041], [-4e-05, 0.17917, 0.75], [1.00004, 0.82083, 0.25], [0.82083, 0.82079, 0.75], [0.17917, 0.17921, 0.25], [0.17921, 1.00004, 0.75], [0.82079, -4e-05, 0.25], [0.14692, 0.48306, 0.96363], [0.85308, 0.51694, 0.03637], [0.51694, 0.66387, 0.96363], [0.48306, 0.33613, 0.03637], [0.33613, 0.85308, 0.96363], [0.66387, 0.14692, 0.03637], [0.14691, 0.66386, 0.46361], [0.85309, 0.33614, 0.53639], [0.33614, 0.48305, 0.46361], [0.66386, 0.51695, 0.53639], [0.51695, 0.85309, 0.46361], [0.48305, 0.14691, 0.53639]]}, "hill_moduli_GPa": {"young": 64.8, "bulk": 113.0, "shear": 23.1}, "elastic_constants_in_the_relaxed_structures_axes_GPa": [[144.0, 94.8, 90.5, 2.8, 0.0, 0.0], [94.8, 144.0, 90.5, -2.8, -0.0, 0.0], [90.5, 90.5, 182.6, -0.0, 0.0, 0.0], [2.8, -2.8, -0.0, 16.5, 0.0, -0.0], [0.0, -0.0, 0.0, 0.0, 16.5, 2.8], [0.0, 0.0, 0.0, -0.0, 2.8, 24.6]], "elasticity": "Voigt order xx, yy, zz, yz, xz, xy, with engineering shears, from stresses under strains of about 1% with the atoms relaxed. The moduli are Hill's means for random grains.", "run_times": ["r²SCAN relaxation of the cell, 2 runs (60 atoms): 1,490 to 2,242 s each on 16 vCPUs (AMD EPYC).", "r²SCAN relaxation in a strained cell, 4 runs (60 atoms): 1,140 to 4,934 s each on 60 vCPUs (AMD EPYC, Intel Xeon).", "r²SCAN relaxation in a strained cell, 2 runs (60 atoms): 675 to 2,464 s each on 16 vCPUs (AMD EPYC).", "r²SCAN bands in the DFT code (60 atoms): 128 s on 16 vCPUs (AMD EPYC)."]}